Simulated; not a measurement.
{"layers_of": "Cl", "formula": "Cl", "series": "Only the coverage changes.", "face": "ZrSi₂(021)", "about": "Part of a network of reactions for the thermal atomic layer deposition of ZrSi2 on itself. The slab was cut from the crystal at rev-vdW-DF2's lattice (a = 3.698, b = 14.789, c = 3.674 Å), and is 8.9 Å thick, with its lowest 56% of atoms held and Si outermost. In rev-vdW-DF2 it had the lowest surface energy, by only 2.8%, of 36 endings of 9 low-index faces that aren't polar, each in its smallest cell, at chemical potentials midway between those of the film's equilibria with its two neighbouring solids. In rev-vdW-DF2's tests of this slab with Cl, CO and an adatom, a finer k-mesh than the energies' moved an energy of adsorption by up to 0.02 eV (1.3%), a wider cell (where the site was the same) by 0.03 eV (2.3%), and more held layers by 0.10 eV (7.1%), where the percentages are of those energies' mean size. By rev-vdW-DF2's static energies this ending would take up more Si even at the film's Si-poor limit, so a lone fragment here binds to a face that would probably be partly covered.", "method": "Plane-wave PAW DFT in our DFT code. rev-vdW-DF2 made the structures and vibrations, from starts that learned potentials proposed, and r²SCAN+rVV10, optB88-vdW and RPBE are single points on those structures. optB88-vdW is close kin to rev-vdW-DF2, so their agreement shows little. RPBE has no dispersion, so it binds large fragments too weakly, to the slab and to each other. A star marks what is adsorbed. Energies are electronic, with no zero-point energy unless they say so. PET-MAD ran with D3 dispersion. The slab is Zr18Si36, with its lowest 30 atoms held, in a cell of 0.92 nm² by 25 Å, with a dipole correction. Its k-mesh is 2×2 shifted for structures and 3×3 for energies, which are extrapolated from a Gaussian smearing of 0.2 eV. Each energy had a search for lower electronic states. rev-vdW-DF2's also tested for a magnet, and the other methods have spin only where it found one. Each layer is the lowest that was found with every copy whole and touching the slab, and with no atom of the slab over about 1.8 Å from its site. It has to repeat with the cell, so an order that doesn't fit is missed. Copies may not come within bonding distance, of about 1.25 single bonds, except by metal, Si or B atoms, or as bare P. Nothing here tests a layer against breaking up, or against a compound of the film.", "known_errors": ["Against 9 binding energies of H, O and small molecules on Ru, Rh and Ir, derived from measurements, the mean absolute error was 0.33 eV (29% of the mean size) in rev-vdW-DF2, 0.49 (43%) in r²SCAN+rVV10, 0.33 (29%) in optB88-vdW and 0.29 (25%) in RPBE. In rev-vdW-DF2, all of them were too strong. RPBE's error is mostly that of NH₃ and two alkanes, which it binds too weakly or not at all. In rev-vdW-DF2, 7 differences between them of over 0.2 eV (0.61 on average) were 25% off, and 100% had the right sign. So rev-vdW-DF2 missed our pass mark (0.2 eV and 25%, with differences under 50% off and 85% right in sign). Trends between faces are barely tested. No measured case had a halogen, a precursor or a large ligand, or was on Mo or a compound.", "Against the 7 densest layers seen in vacuum on Ru and Rh, the mean absolute error was 0.10 of a layer (17% of the mean size) in rev-vdW-DF2, 0.14 (23%) in r²SCAN+rVV10, 0.10 (17%) in optB88-vdW and 0.08 (14%) in RPBE. Ours end where one more molecule binds by under 30 kT, partly at assumed temperatures, and Cl's and Br's were 56% and 31% too dense in rev-vdW-DF2, though slow sticking may limit the measured ones. Against 2 measured falls of binding with coverage on Ru, the mean absolute error was 0.18 eV (41% of the mean size) in rev-vdW-DF2, 0.15 (34%) in r²SCAN+rVV10, 0.18 (40%) in optB88-vdW and 0.07 (16%) in RPBE. So rev-vdW-DF2 met our pass mark (20% in the layers, and 0.2 eV and 50% in the falls). No measured case was of a large ligand, or on Mo or a compound.", "For 42 random fragments and faces, a search twice as long from another seed differed by 0.010 eV a copy on average over 216 counts (4% of their mean change with coverage), and 0.24 at worst, where no atom of the slab had moved by over 0.8 Å. Where one had, it was 0.037 eV a copy on average over 69 counts (11% of their mean change with coverage), and 0.23 at worst.", "In 54 random cases with no spin in the narrower cells, VASP's r²SCAN+rVV10 gave the changes in a copy's mean energy with coverage within 0.011 eV of this program's on average (2.4% of their mean size), and 0.05 eV at worst."], "search": "At each count the learned potential PET-MAD began 64 to 96 relaxations, of ordered and random arrangements and of changes to the lowest. Another learned potential also ranked the lowest, with short anneals. DFT relaxed up to 4 of each count, and a lower one may exist.", "reaction": "½ Cl2(g) → Cl*", "how_to_read": "A further copy's energy is the mean for those added since the row before. Structures have z from the clean slab's highest atom. Only the last listed copy vibrates, with everything else still, and it needn't be a typical one.", "clean_face_in_rev-vdW-DF2": {"sides_Å": [[9.95, 0.0], [-3.76, 9.21]], "repeats_of_its_smallest_cell": 3, "work_function_eV": 4.95, "highest_atoms_Å": "Si 7.22 1.83 -2.34; Si -0.66 4.90 -2.34; Si 1.40 7.97 -2.34; Si 4.32 6.01 -1.93; Si -3.57 9.08 -1.93; Si 2.26 2.94 -1.93; Zr 6.62 4.46 -1.29; Zr -1.27 7.53 -1.29; Zr 4.56 1.40 -1.29; Zr -0.40 2.49 -1.06; Zr 1.67 5.56 -1.06; Zr 3.73 8.63 -1.06; Si 3.88 4.08 -0.41; Si 5.93 7.15 -0.41; Si 1.81 1.01 -0.41; Si 7.02 1.96 0.00; Si -0.86 5.03 0.00; Si 1.20 8.10 0.00"}, "layers": [{"copies": 1, "per_nm²": 1.1, "each_further_copy_eV": {"rev-vdW-DF2": -2.53, "r²SCAN+rVV10": -2.73, "optB88-vdW": -2.54, "RPBE": -2.14, "range": "0.59 eV, 24% of their mean size (0.20 eV without RPBE)", "signs": "agree"}, "in_rev-vdW-DF2": {"copies_by_their_bonds": {"Cl to 1 Si and 1 Zr": 1}, "bonds_to_the_slab_Å": {"Cl–Si": "2.21", "Cl–Zr": "2.67"}, "mean_bader_charge_e": -0.72, "work_function_eV": 4.88, "largest_move_of_a_slab_atom_Å": 0.28, "the_last_copy's_wavenumbers_cm-1": "94 147 272", "structure_Å": "Cl 2.94 4.70 1.15"}}, {"copies": 3, "per_nm²": 3.3, "each_further_copy_eV": {"rev-vdW-DF2": -2.48, "r²SCAN+rVV10": -2.67, "optB88-vdW": -2.48, "RPBE": -2.05, "range": "0.62 eV, 26% of their mean size (0.19 eV without RPBE)", "signs": "agree"}, "mean_of_all_copies_eV": {"rev-vdW-DF2": -2.5, "r²SCAN+rVV10": -2.69, "optB88-vdW": -2.5, "RPBE": -2.08}, "in_rev-vdW-DF2": {"copies_by_their_bonds": {"Cl to 1 Si and 1 Zr": 3}, "bonds_to_the_slab_Å": {"Cl–Si": "2.21", "Cl–Zr": "2.69"}, "to_the_nearest_other_copy_Å": "3.70", "mean_bader_charge_e": -0.71, "work_function_eV": 4.68, "largest_move_of_a_slab_atom_Å": 0.31, "the_last_copy's_wavenumbers_cm-1": "106 142 271", "structure_Å": "Cl 0.91 1.61 1.16; Cl 5.04 7.75 1.16; Cl 2.97 4.68 1.16"}}, {"copies": 4, "per_nm²": 4.4, "each_further_copy_eV": {"rev-vdW-DF2": -1.9, "r²SCAN+rVV10": -2.02, "optB88-vdW": -1.95, "RPBE": -1.68, "range": "0.34 eV, 18% of their mean size (0.12 eV without RPBE)", "signs": "agree"}, "mean_of_all_copies_eV": {"rev-vdW-DF2": -2.35, "r²SCAN+rVV10": -2.52, "optB88-vdW": -2.36, "RPBE": -1.98}, "in_rev-vdW-DF2": {"copies_by_their_bonds": {"Cl to 1 Si and 1 Zr": 3, "Cl to 1 Si": 1}, "bonds_to_the_slab_Å": {"Cl–Si": "2.14 to 2.21", "Cl–Zr": "2.68 to 2.70"}, "to_the_nearest_other_copy_Å": "3.69 to 4.35", "mean_bader_charge_e": -0.71, "work_function_eV": 5.04, "largest_move_of_a_slab_atom_Å": 0.32, "the_last_copy_is_bonded": "Cl to 1 Si and 1 Zr", "the_last_copy's_wavenumbers_cm-1": "109 144 276", "structure_Å": "Cl 5.04 7.75 1.16; Cl 2.99 4.68 1.16; Cl -1.37 5.38 2.10; Cl 0.93 1.60 1.16"}}, {"copies": 5, "per_nm²": 5.5, "each_further_copy_eV": {"rev-vdW-DF2": -1.8, "r²SCAN+rVV10": -1.9, "optB88-vdW": -1.82, "RPBE": -1.27, "range": "0.63 eV, 37% of their mean size (0.10 eV without RPBE)", "signs": "agree"}, "mean_of_all_copies_eV": {"rev-vdW-DF2": -2.24, "r²SCAN+rVV10": -2.4, "optB88-vdW": -2.25, "RPBE": -1.84}, "in_rev-vdW-DF2": {"copies_by_their_bonds": {"Cl to 1 Si and 1 Zr": 5}, "bonds_to_the_slab_Å": {"Cl–Si": "2.20 to 2.24", "Cl–Zr": "2.68 to 2.92"}, "to_the_nearest_other_copy_Å": "3.67 to 3.73", "mean_bader_charge_e": -0.7, "work_function_eV": 4.9, "largest_move_of_a_slab_atom_Å": 0.34, "the_last_copy's_wavenumbers_cm-1": "77 104 228", "structure_Å": "Cl 3.01 4.68 1.13; Cl 5.41 1.85 1.51; Cl 5.06 7.72 1.13; Cl 0.96 1.59 1.20; Cl -1.37 6.56 1.51"}}, {"copies": 6, "per_nm²": 6.6, "each_further_copy_eV": {"rev-vdW-DF2": -1.86, "r²SCAN+rVV10": -1.98, "optB88-vdW": -1.89, "RPBE": -1.38, "range": "0.60 eV, 34% of their mean size (0.12 eV without RPBE)", "signs": "agree"}, "mean_of_all_copies_eV": {"rev-vdW-DF2": -2.18, "r²SCAN+rVV10": -2.33, "optB88-vdW": -2.19, "RPBE": -1.76}, "in_rev-vdW-DF2": {"copies_by_their_bonds": {"Cl to 1 Si and 1 Zr": 6}, "bonds_to_the_slab_Å": {"Cl–Si": "2.19 to 2.25", "Cl–Zr": "2.69 to 2.90"}, "to_the_nearest_other_copy_Å": "3.70", "mean_bader_charge_e": -0.69, "work_function_eV": 5.03, "largest_move_of_a_slab_atom_Å": 0.34, "the_last_copy's_wavenumbers_cm-1": "110 151 279", "structure_Å": "Cl 0.95 1.56 1.15; Cl -1.36 6.57 1.48; Cl 6.53 3.50 1.48; Cl 4.47 0.43 1.48; Cl 3.01 4.63 1.15; Cl 5.07 7.70 1.15"}}, {"copies": 7, "per_nm²": 7.6, "mean_of_all_copies_eV": {"rev-vdW-DF2": -2.1, "r²SCAN+rVV10": -2.26, "optB88-vdW": -2.12, "RPBE": -1.68}, "in_rev-vdW-DF2": {"copies_by_their_bonds": {"Cl to 1 Si and 1 Zr": 3, "Cl to 1 Si": 2, "Cl to 1 Si and 2 Zr": 2}, "bonds_to_the_slab_Å": {"Cl–Si": "2.09 to 2.38", "Cl–Zr": "2.66 to 3.03"}, "to_the_nearest_other_copy_Å": "3.11 to 3.23", "mean_bader_charge_e": -0.7, "work_function_eV": 5.21, "largest_move_of_a_slab_atom_Å": 1.21, "the_last_copy_is_bonded": "Cl to 1 Si and 1 Zr", "the_last_copy's_wavenumbers_cm-1": "127 177 292", "structure_Å": "Cl 5.70 2.86 2.50; Cl -2.19 5.92 2.50; Cl 1.32 1.34 1.30; Cl 3.18 4.76 1.17; Cl 8.07 1.34 0.90; Cl 0.11 4.30 0.90; Cl 5.04 7.54 1.17"}}, {"copies": 8, "per_nm²": 8.7, "mean_of_all_copies_eV": {"rev-vdW-DF2": -2.08, "r²SCAN+rVV10": -2.24, "optB88-vdW": -2.11, "RPBE": -1.65}, "in_rev-vdW-DF2": {"copies_by_their_bonds": {"Cl to 1 Si and 1 Zr": 4, "Cl to 1 Si": 2, "Cl to 1 Si and 2 Zr": 2}, "bonds_to_the_slab_Å": {"Cl–Si": "2.08 to 2.38", "Cl–Zr": "2.69 to 2.92"}, "to_the_nearest_other_copy_Å": "3.10 to 3.28", "mean_bader_charge_e": -0.7, "work_function_eV": 5.08, "largest_move_of_a_slab_atom_Å": 1.59, "the_last_copy_is_bonded": "Cl to 1 Si and 1 Zr", "the_last_copy's_wavenumbers_cm-1": "142 204 234", "structure_Å": "Cl 5.28 2.31 2.41; Cl -2.47 4.69 2.95; Cl 1.27 1.41 1.24; Cl 5.05 7.54 1.16; Cl 3.15 4.74 1.17; Cl 8.04 1.34 0.92; Cl 0.08 4.36 0.95; Cl -1.47 7.19 1.34"}}, {"copies": 9, "per_nm²": 9.8, "mean_of_all_copies_eV": {"rev-vdW-DF2": -2.03, "r²SCAN+rVV10": -2.19, "optB88-vdW": -2.06, "RPBE": -1.6}, "in_rev-vdW-DF2": {"copies_by_their_bonds": {"Cl to 1 Si": 3, "Cl to 1 Si and 2 Zr": 3, "Cl to 1 Si and 1 Zr": 3}, "bonds_to_the_slab_Å": {"Cl–Si": "2.09 to 2.33", "Cl–Zr": "2.71 to 2.81"}, "to_the_nearest_other_copy_Å": "3.10 to 3.17", "mean_bader_charge_e": -0.7, "work_function_eV": 5.3, "largest_move_of_a_slab_atom_Å": 1.21, "the_last_copy_is_bonded": "Cl to 1 Si and 1 Zr", "the_last_copy's_wavenumbers_cm-1": "127 177 309", "structure_Å": "Cl -2.18 5.91 2.51; Cl -0.11 8.98 2.51; Cl 0.11 4.38 0.93; Cl 2.17 7.45 0.93; Cl 5.26 7.60 1.20; Cl 1.14 1.46 1.20; Cl 5.71 2.84 2.51; Cl 8.00 1.31 0.93; Cl 3.20 4.53 1.20"}}, {"copies": 10, "per_nm²": 10.9, "mean_of_all_copies_eV": {"rev-vdW-DF2": -1.96, "r²SCAN+rVV10": -2.11, "optB88-vdW": -1.99, "RPBE": -1.51}, "in_rev-vdW-DF2": {"copies_by_their_bonds": {"Cl to 1 Si and 1 Zr": 4, "Cl to 1 Si": 3, "Cl to 1 Si and 2 Zr": 3}, "bonds_to_the_slab_Å": {"Cl–Si": "2.07 to 2.35", "Cl–Zr": "2.62 to 2.85"}, "to_the_nearest_other_copy_Å": "3.05 to 3.14", "mean_bader_charge_e": -0.7, "work_function_eV": 4.88, "largest_move_of_a_slab_atom_Å": 1.55, "the_last_copy_is_bonded": "Cl to 1 Si and 1 Zr", "the_last_copy's_wavenumbers_cm-1": "142 230 263", "structure_Å": "Cl -2.22 6.10 2.51; Cl -0.32 8.56 2.69; Cl 0.11 4.41 0.96; Cl 2.11 7.48 0.96; Cl 5.20 7.64 1.18; Cl 1.22 1.48 1.19; Cl 6.61 3.27 3.01; Cl 8.03 1.33 0.93; Cl 3.24 4.52 1.20; Cl 4.89 1.58 1.15"}}, {"copies": 11, "per_nm²": 12.0, "mean_of_all_copies_eV": {"rev-vdW-DF2": -1.79, "r²SCAN+rVV10": -1.93, "optB88-vdW": -1.83, "RPBE": -1.31}, "in_rev-vdW-DF2": {"copies_by_their_bonds": {"Cl to 1 Si": 4, "Cl to 1 Si and 1 Zr": 4, "Cl to 1 Si and 2 Zr": 3}, "bonds_to_the_slab_Å": {"Cl–Si": "2.09 to 2.36", "Cl–Zr": "2.59 to 3.06"}, "to_the_nearest_other_copy_Å": "2.96 to 3.26", "mean_bader_charge_e": -0.69, "work_function_eV": 5.13, "largest_move_of_a_slab_atom_Å": 1.41, "the_last_copy_is_bonded": "Cl to 1 Si and 1 Zr", "the_last_copy's_wavenumbers_cm-1": "153 207 236", "structure_Å": "Cl 4.26 4.60 1.65; Cl 1.92 6.47 1.42; Cl 8.51 1.50 0.93; Cl 5.77 0.26 0.73; Cl -1.75 5.64 2.57; Cl 0.12 8.44 3.08; Cl 6.53 2.77 2.92; Cl 3.11 1.90 1.06; Cl 0.43 4.00 0.79; Cl 4.75 7.57 1.05; Cl -2.44 8.67 1.13"}}], "denser_layers": "With 12 copies PET-MAD's relaxations left no such layer: one of the slab's atoms left its site (64 starts). DFT didn't try that count. So the last row is where the search ended, and a real layer may saturate before or after it.", "unevenness": "In rev-vdW-DF2 these counts lie above patches of a thinner and a denser layer: 7 (0.18 eV a cell). Either the copies gather into islands, or the denser layer rebuilds the face, or the cell or the search missed a lower arrangement.", "lower_structures": ["In rev-vdW-DF2, with 11 in the cell, a start in which one of the slab's atoms left its site ended 0.62 eV a cell lower, so that layer is at best metastable."], "whether_the_methods_agree_on_further_copies": {"margin_eV": 0.05, "on_each_member's_sign": {"agree": 5, "disagree": 0}, "on_each_pair's_order": {"agree": 9, "disagree": 0, "too_close_to_tell": 1}}, "doubts": ["Some of these results are doubtful; see the notes after them."], "notes_on_the_results": {"doubts": ["With 7, 8, 9, 10, 11 in the cell, atoms of the slab move by up to 1.6 Å, which the listed structures don't show. So those energies include a lifting of atoms or a rebuilding of the face, which wasn't searched for itself. They can lie several eV a cell above the lowest, so no further copy's energy is listed between such a row and the next."]}, "run_times": ["a search for a fragment's layers with the learned potential PET-MAD (66 atoms): 1,532 s on 16 vCPUs (AMD EPYC).", "anneals by molecular dynamics, and relaxations with a learned potential, and not DFT, 10 runs (55 to 65 atoms): 20 to 88 s each on one shared H100.", "relaxations with a learned potential, and not DFT, 10 runs (55 to 65 atoms): 1 s each on one shared H100.", "rev-vdW-DF2 relaxation of a slab in our DFT code, 38 runs (54 to 65 atoms): 18 to 250 s each on 16 vCPUs (AMD EPYC, Intel Xeon).", "rev-vdW-DF2 single point on a slab in our DFT code, with a search for lower electronic states, 12 runs (54 to 65 atoms): 11 to 328 s each on 16 vCPUs (AMD EPYC, Intel Xeon).", "r²SCAN+rVV10 single point on a slab in our DFT code, with a search for lower electronic states, 11 runs (54 to 65 atoms): 53 to 171 s each on 16 vCPUs (AMD EPYC, Intel Xeon).", "optB88-vdW single point on a slab in our DFT code, with a search for lower electronic states, 11 runs (54 to 65 atoms): 22 to 80 s each on 16 vCPUs (AMD EPYC, Intel Xeon).", "RPBE single point on a slab in our DFT code, with a search for lower electronic states, 11 runs (54 to 65 atoms): 15 to 32 s each on 16 vCPUs (AMD EPYC, Intel Xeon).", "rev-vdW-DF2 force constants of an adsorbate by finite differences in our DFT code, 10 runs (55 to 65 atoms): 55 to 191 s each on 16 vCPUs (AMD EPYC, Intel Xeon)."]}